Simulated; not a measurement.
{"formula": "Cs2NaEuF6", "space_group": "Fm-3m", "property": "Bader charges", "method": {"name": "r²SCAN, with Bader's analysis of the density", "program": "our DFT code", "known_error": "In our tests on over 100 crystals, our DFT code's and VASP's mean charges of an element differed by 0.01 e in the median, and by about 0.3 e at most, in perchlorates, where our DFT code's match a calculation with all the electrons."}, "notes": ["A Bader charge is not an oxidation state: in a salt it's usually smaller, and in an alloy it also counts how the atoms share the space.", "Our own script averages the atoms' charges, and gives any maximum of the density on a bond between two like atoms of a non-metal or metalloid to those atoms.", "The remaining notes are on the crystal's structure and ground state.", "r²SCAN puts Eu's filled 4f levels too high, which narrows the gap of a compound of divalent Eu or closes it, and its volume can be 5% too small. It also binds trivalent Eu too weakly, by about 0.6 eV for each Eu atom beyond its usual error, in our test against measurement.", "Beside the open 4f shell of trivalent Ce, Eu or Yb, the gap in r²SCAN usually opens at the 4f levels, and was 4 to 8 times too narrow in our tests on five oxides.", "r²SCAN can choose the wrong magnetic order, or give one to a crystal that really has none."], "caution": "The crystal's structure or ground state is in some doubt; see the notes after the results.", "structure": {"cell": {"a": 9.102}, "sites": [["Cs", "8c", 0.25, 0.25, 0.25], ["Na", "4a", 0, 0, 0], ["Eu", "4b", 0.5, 0.5, 0.5], ["F", "24e", 0.2552, 0, 0]], "relaxed_in": "r²SCAN", "starting_structure": "a calculated one from the Alexandria database"}, "values": {"mean_charges_e": {"Cs": 0.91, "Na": 0.91, "Eu": 2.24, "F": -0.83}, "mean_basin_volumes_Å3": {"Cs": 33.3, "Na": 8.2, "Eu": 14.7, "F": 16.5}}, "ground_state": {"method": "r²SCAN", "program": "our DFT code", "energy_above_hull_meV_per_atom": 0, "magnetic_order": "ferromagnetic", "kind_of_order_is_decided_in_this_method": false}, "notes_on_the_results": {"notes": ["The remaining notes are on the crystal's structure and ground state.", "Its Eu has a moment of about 6 μB, which marks it as trivalent, or nearly so. The real trivalent ion has no moment in its ground state, since its orbital moment, which is left out here, cancels its spin. r²SCAN also puts its one empty majority-spin 4f level at or just above the Fermi level, which closes any real gap or makes it far too narrow.", "The magnetic order is undecided, since the lowest states are too close to rank with confidence.", "A distortion to a lower symmetry strains the crystal by up to 0.5% and shifts atoms by up to 0.02 Å, which is averaged out in the structure that is given."]}, "run_times": {"this_property": ["Our DFT code, r²SCAN single point with Bader charges (10 atoms, 6×6×6 k-mesh, spin-polarised): 25 s on 4 vCPUs (AMD EPYC)."]}}